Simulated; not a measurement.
{"material": "amorphous Si₀.₇Zr₀.₃O₂ on 4H-SiC", "family": "amorphous insulators on GaN and silicon carbide", "design": {"channel": "4H-SiC", "host": "Si", "guest": "Zr", "share": 0.3, "nitrogen": 0}, "what": "one periodic stack of amorphous Si₀.₇Zr₀.₃O₂ and 4H-SiC(0001), with two interfaces", "formula": "Zr10C120H24O80Si144", "method": "Quenched from the melt with the learned potential PET-MAD, and partly relaxed in r²SCAN with the channel's inner planes held. The barriers use this stack's line-up, HSE06 edges for the channel, and dielectric-dependent PBE0 edges for the vibrating glass. The channel is two mirrored halves, whose backs are capped with hydrogen and face each other across a gap.", "check_against_measurements": {"summary": "Barriers for holes were compared with 18 photoemission values from three groups, mostly of simple oxides on GaN. A change of insulator within one group's values was 0.63 eV off, against 1.03 eV for predicting no change, but among the metal oxides alone it was hardly better than predicting no change. Barriers for electrons failed the same check (1.6 eV off, no better than no change), and oxynitrides, the interface's own dipole and the other properties are unchecked.", "properties": {"barrier for holes": {"bar": "missed, with an error in a change of 0.63 eV, where 0.5 was allowed and predicting no change gives 1.03", "least_change_taken_as_resolved": "0.65 eV"}}, "failed": {"barrier for electrons": "an error in a change of 1.63 eV, against a bar of 0.50 and 1.60 for predicting no change"}}, "known_limit": "Against 12 measured cases on GaN and SiC, ten of this method's conduction edges were within about 0.8 eV, as often high as low. MgO's was about 3 eV too low, and that of an oxide of Al and Ti 1.5 eV too high. So a change in the barrier for electrons between insulators was no better than predicting none.", "caveats": ["By our own rule, a cell is partly crystallised if its cations' strongest Bragg peak is over half a perfect crystal's. Glassy ones have 0.15 to 0.4 of it, and some lie between.", "The hybrid's gaps of these glasses can miss those of real films by about 2 eV either way. Silica's is 9.9 eV against a measured 8.9 (Afanas'ev and Stesmans, 2000), and MgO's barriers on GaN are 2.3 eV for holes and 0.1 for electrons, against a measured 1.2 and 2.8 (Supardan and colleagues, 2019)."], "against_photoemission": "This very pair wasn't compared. In the check's SiO₂ on 4H-SiC, the insulator's conduction edge over the channel's valence edge is 0.13 eV above one group's measured value, and the barrier for holes is 0.88 eV above one group's measured value. This design may miss by another amount.", "quench_ps": 13.8, "partly_crystallised": false, "strongest_bragg_peak_of_the_cations": 0.233, "barriers_ev": {"electrons": 2.555, "holes": 2.499}, "r2scan_gap_at_one_k_point_ev": 2.362, "largest_force_left_ev_angstrom": 0.096, "structure_from_learned_potential": {"lattice_angstrom": [[9.228, 5.328, 0.0], [-9.228, 5.328, 0.0], [0.0, 0.0, 46.082]], "sites_fractional": [["Si", 0.9974, 0.5005, 0.5931], ["Si", 0.1607, 0.8324, 0.5948], ["Si", 0.9955, 0.9991, 0.5944], ["Si", 0.1671, 0.3358, 0.5922], ["Si", 0.3357, 0.6697, 0.5948], ["Si", 0.3309, 0.1659, 0.595], ["Si", 0.4967, 0.5015, 0.5951], ["Si", 0.6666, 0.8354, 0.592], ["Si", 0.4967, 0.9979, 0.5947], ["Si", 0.6638, 0.3378, 0.5945], ["Si", 0.8299, 0.67, 0.5944], ["Si", 0.8389, 0.174, 0.595], ["C", 0.1672, 0.6682, 0.5818], ["C", 0.3308, 0.999, 0.5815], ["C", 0.164, 0.1652, 0.5814], ["C", 0.3337, 0.504, 0.5805], ["C", 0.499, 0.8344, 0.5805], ["C", 0.4963, 0.3343, 0.5813], ["C", 0.6632, 0.6657, 0.5803], ["C", 0.8334, 0.0052, 0.5805], ["C", 0.666, 0.1683, 0.5828], ["C", 0.8315, 0.5036, 0.581], ["C", 0.9972, 0.8342, 0.5805], ["C", 0.0004, 0.3362, 0.5796], ["Si", 0.167, 0.6669, 0.5402], ["Si", 0.3328, 0.9998, 0.5402], ["Si", 0.166, 0.1658, 0.5401], ["Si", 0.3338, 0.5013, 0.5397], ["Si", 0.4995, 0.8332, 0.5396], ["Si", 0.4992, 0.3335, 0.5402], ["Si", 0.6659, 0.6658, 0.5397], ["Si", 0.8338, 0.0015, 0.5397], ["Si", 0.6665, 0.1667, 0.5406], ["Si", 0.8328, 0.5009, 0.54], ["Si", 0.9995, 0.8334, 0.5398], ["Si", 0.9998, 0.3335, 0.5393], ["C", 0.1667, 0.5, 0.5265], ["C", 0.3333, 0.8333, 0.5265], ["C", 0.1667, 1.0, 0.5265], ["C", 0.3333, 0.3333, 0.5265], ["C", 0.5, 0.6667, 0.5265], ["C", 0.5, 0.1667, 0.5265], ["C", 0.6667, 0.5, 0.5265], ["C", 0.8333, 0.8333, 0.5265], ["C", 0.6667, 1.0, 0.5265], ["C", 0.8333, 0.3333, 0.5265], ["C", 0.0, 0.6667, 0.5265], ["C", 0.0, 0.1667, 0.5265], ["Si", 0.1667, 0.5, 0.4854], ["Si", 0.3333, 0.8333, 0.4854], ["Si", 0.1667, 1.0, 0.4854], ["Si", 0.3333, 0.3333, 0.4854], ["Si", 0.5, 0.6667, 0.4854], ["Si", 0.5, 0.1667, 0.4854], ["Si", 0.6667, 0.5, 0.4854], ["Si", 0.8333, 0.8333, 0.4854], ["Si", 0.6667, 1.0, 0.4854], ["Si", 0.8333, 0.3333, 0.4854], ["Si", 0.0, 0.6667, 0.4854], ["Si", 0.0, 0.1667, 0.4854], ["C", 0.1667, 0.6667, 0.4717], ["C", 0.3333, 0.0, 0.4717], ["C", 0.1667, 0.1667, 0.4717], ["C", 0.3333, 0.5, 0.4717], ["C", 0.5, 0.8333, 0.4717], ["C", 0.5, 0.3333, 0.4717], ["C", 0.6667, 0.6667, 0.4717], ["C", 0.8333, 0.0, 0.4717], ["C", 0.6667, 0.1667, 0.4717], ["C", 0.8333, 0.5, 0.4717], ["C", 0.0, 0.8333, 0.4717], ["C", 0.0, 0.3333, 0.4717], ["Si", 0.1667, 0.6667, 0.4308], ["Si", 0.3333, 0.0, 0.4308], ["Si", 0.1667, 0.1667, 0.4308], ["Si", 0.3333, 0.5, 0.4308], ["Si", 0.5, 0.8333, 0.4308], ["Si", 0.5, 0.3333, 0.4308], ["Si", 0.6667, 0.6667, 0.4308], ["Si", 0.8333, 0.0, 0.4308], ["Si", 0.6667, 0.1667, 0.4308], ["Si", 0.8333, 0.5, 0.4308], ["Si", 0.0, 0.8333, 0.4308], ["Si", 0.0, 0.3333, 0.4308], ["C", 1.0, 0.5, 0.4172], ["C", 0.1667, 0.8333, 0.4172], ["C", 0.0, 0.0, 0.4172], ["C", 0.1667, 0.3333, 0.4172], ["C", 0.3333, 0.6667, 0.4172], ["C", 0.3333, 0.1667, 0.4172], ["C", 0.5, 0.5, 0.4172], ["C", 0.6667, 0.8333, 0.4172], ["C", 0.5, 1.0, 0.4172], ["C", 0.6667, 0.3333, 0.4172], ["C", 0.8333, 0.6667, 0.4172], ["C", 0.8333, 0.1667, 0.4172], ["Si", 1.0, 0.5, 0.3761], ["Si", 0.1667, 0.8333, 0.3761], ["Si", 0.0, 0.0, 0.3761], ["Si", 0.1667, 0.3333, 0.3761], ["Si", 0.3333, 0.6667, 0.3761], ["Si", 0.3333, 0.1667, 0.3761], ["Si", 0.5, 0.5, 0.3761], ["Si", 0.6667, 0.8333, 0.3761], ["Si", 0.5, 1.0, 0.3761], ["Si", 0.6667, 0.3333, 0.3761], ["Si", 0.8333, 0.6667, 0.3761], ["Si", 0.8333, 0.1667, 0.3761], ["C", 0.1667, 0.6667, 0.3624], ["C", 0.3333, 0.0, 0.3624], ["C", 0.1667, 0.1667, 0.3624], ["C", 0.3333, 0.5, 0.3624], ["C", 0.5, 0.8333, 0.3624], ["C", 0.5, 0.3333, 0.3624], ["C", 0.6667, 0.6667, 0.3624], ["C", 0.8333, 0.0, 0.3624], ["C", 0.6667, 0.1667, 0.3624], ["C", 0.8333, 0.5, 0.3624], ["C", 0.0, 0.8333, 0.3624], ["C", 0.0, 0.3333, 0.3624], ["H", 0.1667, 0.6667, 0.3392], ["H", 0.3333, 0.0, 0.3392], ["H", 0.1667, 0.1667, 0.3392], ["H", 0.3333, 0.5, 0.3392], ["H", 0.5, 0.8333, 0.3392], ["H", 0.5, 0.3333, 0.3392], ["H", 0.6667, 0.6667, 0.3392], ["H", 0.8333, 0.0, 0.3392], ["H", 0.6667, 0.1667, 0.3392], ["H", 0.8333, 0.5, 0.3392], ["H", 0.0, 0.8333, 0.3392], ["H", 0.0, 0.3333, 0.3392], ["Si", 0.001, 0.5045, 0.0018], ["Si", 0.1657, 0.8337, 0.0002], ["Si", 0.9962, 0.9999, 0.0004], ["Si", 0.1656, 0.3371, 0.9998], ["Si", 0.3295, 0.6685, 0.9994], ["Si", 0.331, 0.1676, 0.9993], ["Si", 0.4991, 0.5006, 0.0008], ["Si", 0.6689, 0.8325, 0.0008], ["Si", 0.5023, 0.9981, 0.9967], ["Si", 0.6637, 0.3347, 0.0001], ["Si", 0.8279, 0.6636, 0.9994], ["Si", 0.8354, 0.1753, 0.0007], ["C", 0.1672, 0.67, 0.0152], ["C", 0.3352, 0.001, 0.0118], ["C", 0.1641, 0.1673, 0.0134], ["C", 0.3329, 0.5028, 0.0127], ["C", 0.4997, 0.833, 0.0124], ["C", 0.497, 0.3325, 0.014], ["C", 0.6658, 0.6655, 0.0147], ["C", 0.8329, 0.0045, 0.0137], ["C", 0.6635, 0.1669, 0.0125], ["C", 0.8313, 0.5, 0.0138], ["C", 0.9963, 0.8321, 0.0125], ["C", 0.0017, 0.3379, 0.0145], ["Si", 0.1671, 0.6675, 0.0552], ["Si", 0.3344, 0.0002, 0.0538], ["Si", 0.1662, 0.1668, 0.0545], ["Si", 0.3333, 0.5007, 0.0544], ["Si", 0.4995, 0.8334, 0.054], ["Si", 0.4994, 0.3329, 0.0547], ["Si", 0.6666, 0.6662, 0.055], ["Si", 0.8335, 0.0011, 0.0547], ["Si", 0.6653, 0.1662, 0.0542], ["Si", 0.8328, 0.5002, 0.0548], ["Si", 0.9991, 0.8327, 0.0543], ["Si", 0.0005, 0.334, 0.055], ["C", 0.1667, 0.5, 0.0682], ["C", 0.3333, 0.8333, 0.0682], ["C", 0.1667, 1.0, 0.0682], ["C", 0.3333, 0.3333, 0.0682], ["C", 0.5, 0.6667, 0.0682], ["C", 0.5, 0.1667, 0.0682], ["C", 0.6667, 0.5, 0.0682], ["C", 0.8333, 0.8333, 0.0682], ["C", 0.6667, 1.0, 0.0682], ["C", 0.8333, 0.3333, 0.0682], ["C", 0.0, 0.6667, 0.0682], ["C", 0.0, 0.1667, 0.0682], ["Si", 0.1667, 0.5, 0.1093], ["Si", 0.3333, 0.8333, 0.1093], ["Si", 0.1667, 1.0, 0.1093], ["Si", 0.3333, 0.3333, 0.1093], ["Si", 0.5, 0.6667, 0.1093], ["Si", 0.5, 0.1667, 0.1093], ["Si", 0.6667, 0.5, 0.1093], ["Si", 0.8333, 0.8333, 0.1093], ["Si", 0.6667, 1.0, 0.1093], ["Si", 0.8333, 0.3333, 0.1093], ["Si", 0.0, 0.6667, 0.1093], ["Si", 0.0, 0.1667, 0.1093], ["C", 0.1667, 0.6667, 0.123], ["C", 0.3333, 0.0, 0.123], ["C", 0.1667, 0.1667, 0.123], ["C", 0.3333, 0.5, 0.123], ["C", 0.5, 0.8333, 0.123], ["C", 0.5, 0.3333, 0.123], ["C", 0.6667, 0.6667, 0.123], ["C", 0.8333, 0.0, 0.123], ["C", 0.6667, 0.1667, 0.123], ["C", 0.8333, 0.5, 0.123], ["C", 0.0, 0.8333, 0.123], ["C", 0.0, 0.3333, 0.123], ["Si", 0.1667, 0.6667, 0.1639], ["Si", 0.3333, 0.0, 0.1639], ["Si", 0.1667, 0.1667, 0.1639], ["Si", 0.3333, 0.5, 0.1639], ["Si", 0.5, 0.8333, 0.1639], ["Si", 0.5, 0.3333, 0.1639], ["Si", 0.6667, 0.6667, 0.1639], ["Si", 0.8333, 0.0, 0.1639], ["Si", 0.6667, 0.1667, 0.1639], ["Si", 0.8333, 0.5, 0.1639], ["Si", 0.0, 0.8333, 0.1639], ["Si", 0.0, 0.3333, 0.1639], ["C", 1.0, 0.5, 0.1775], ["C", 0.1667, 0.8333, 0.1775], ["C", 0.0, 0.0, 0.1775], ["C", 0.1667, 0.3333, 0.1775], ["C", 0.3333, 0.6667, 0.1775], ["C", 0.3333, 0.1667, 0.1775], ["C", 0.5, 0.5, 0.1775], ["C", 0.6667, 0.8333, 0.1775], ["C", 0.5, 1.0, 0.1775], ["C", 0.6667, 0.3333, 0.1775], ["C", 0.8333, 0.6667, 0.1775], ["C", 0.8333, 0.1667, 0.1775], ["Si", 1.0, 0.5, 0.2186], ["Si", 0.1667, 0.8333, 0.2186], ["Si", 0.0, 0.0, 0.2186], ["Si", 0.1667, 0.3333, 0.2186], ["Si", 0.3333, 0.6667, 0.2186], ["Si", 0.3333, 0.1667, 0.2186], ["Si", 0.5, 0.5, 0.2186], ["Si", 0.6667, 0.8333, 0.2186], ["Si", 0.5, 1.0, 0.2186], ["Si", 0.6667, 0.3333, 0.2186], ["Si", 0.8333, 0.6667, 0.2186], ["Si", 0.8333, 0.1667, 0.2186], ["C", 0.1667, 0.6667, 0.2322], ["C", 0.3333, 0.0, 0.2322], ["C", 0.1667, 0.1667, 0.2322], ["C", 0.3333, 0.5, 0.2322], ["C", 0.5, 0.8333, 0.2322], ["C", 0.5, 0.3333, 0.2322], ["C", 0.6667, 0.6667, 0.2322], ["C", 0.8333, 0.0, 0.2322], ["C", 0.6667, 0.1667, 0.2322], ["C", 0.8333, 0.5, 0.2322], ["C", 0.0, 0.8333, 0.2322], ["C", 0.0, 0.3333, 0.2322], ["H", 0.1667, 0.6667, 0.2555], ["H", 0.3333, 0.0, 0.2555], ["H", 0.1667, 0.1667, 0.2555], ["H", 0.3333, 0.5, 0.2555], ["H", 0.5, 0.8333, 0.2555], ["H", 0.5, 0.3333, 0.2555], ["H", 0.6667, 0.6667, 0.2555], ["H", 0.8333, 0.0, 0.2555], ["H", 0.6667, 0.1667, 0.2555], ["H", 0.8333, 0.5, 0.2555], ["H", 0.0, 0.8333, 0.2555], ["H", 0.0, 0.3333, 0.2555], ["O", 0.8693, 0.2034, 0.6306], ["O", 0.6595, 0.4708, 0.7748], ["O", 0.7193, 0.2665, 0.7926], ["O", 0.0472, 0.2965, 0.7165], ["O", 0.1942, 0.1553, 0.9018], ["O", 0.6374, 0.4918, 0.9168], ["Zr", 0.6512, 0.3316, 0.6717], ["Si", 0.5943, 0.4317, 0.8836], ["O", 0.8323, 0.3268, 0.6757], ["Si", 0.4228, 0.8361, 0.6526], ["O", 0.0026, 0.7125, 0.6813], ["O", 0.9942, 0.9983, 0.9641], ["Si", 0.854, 0.2248, 0.9313], ["O", 0.7893, 0.0606, 0.7022], ["O", 0.3019, 0.6696, 0.9639], ["O", 0.1523, 0.8162, 0.8032], ["O", 0.688, 0.0015, 0.7961], ["Si", 0.5593, 0.9946, 0.9267], ["O", 0.0446, 0.0641, 0.8535], ["Zr", 0.124, 0.6606, 0.7764], ["O", 0.3281, 0.1583, 0.63], ["O", 0.1675, 0.1358, 0.8], ["O", 0.955, 0.1704, 0.8126], ["Si", 0.1548, 0.668, 0.952], ["O", 0.6906, 0.1598, 0.9203], ["Si", 0.8888, 0.5904, 0.8492], ["O", 0.1609, 0.8143, 0.9646], ["O", 0.18, 0.9894, 0.674], ["O", 0.6811, 0.8376, 0.6272], ["O", 0.2162, 0.3409, 0.8381], ["Si", 0.1206, 0.4589, 0.7051], ["O", 0.1651, 0.3384, 0.9642], ["O", 0.5796, 0.0876, 0.8377], ["O", 0.0993, 0.4288, 0.6693], ["O", 0.4653, 0.3913, 0.8146], ["O", 0.267, 0.7843, 0.8498], ["O", 0.9075, 0.5202, 0.7623], ["O", 0.3012, 0.5343, 0.7033], ["O", 0.3035, 0.2841, 0.676], ["O", 0.0687, 0.5599, 0.7192], ["Zr", 0.4355, 0.0613, 0.8674], ["Si", 0.6883, 0.8896, 0.6945], ["O", 0.5149, 0.4986, 0.9653], ["O", 0.6617, 0.3562, 0.9645], ["O", 0.1309, 0.9223, 0.7548], ["Zr", 0.1569, 0.1744, 0.9423], ["O", 0.822, 0.6924, 0.6299], ["Si", 0.3958, 0.4447, 0.8393], ["O", 0.2882, 0.8119, 0.6725], ["O", 0.8914, 0.9366, 0.7778], ["O", 0.4323, 0.9613, 0.9045], ["O", 0.845, 0.2064, 0.9662], ["O", 0.9849, 0.4873, 0.6284], ["Si", 0.0882, 0.0105, 0.8828], ["Si", 0.7805, 0.4366, 0.7874], ["O", 0.1744, 0.3443, 0.6272], ["Zr", 0.2273, 0.584, 0.8438], ["Si", 0.9241, 0.1358, 0.7256], ["O", 0.872, 0.1538, 0.757], ["Si", 0.3139, 0.1444, 0.6654], ["O", 0.4426, 0.513, 0.7652], ["O", 0.7024, 0.4854, 0.6997], ["O", 0.6182, 0.7931, 0.7229], ["O", 0.9841, 0.5324, 0.8671], ["O", 0.2996, 0.031, 0.8307], ["O", 0.4823, 0.9721, 0.6301], ["Si", 0.1704, 0.8603, 0.84], ["O", 0.316, 0.1686, 0.964], ["Zr", 0.2863, 0.0516, 0.7848], ["O", 0.126, 0.6558, 0.9178], ["O", 0.4621, 0.4491, 0.871], ["O", 0.1847, 0.4938, 0.8837], ["O", 0.635, 0.8998, 0.9172], ["O", 0.1424, 0.82, 0.6297], ["O", 0.9673, 0.9753, 0.6299], ["O", 0.513, 0.9891, 0.9613], ["O", 0.1917, 0.9428, 0.8751], ["Si", 0.6093, 0.0965, 0.8031], ["O", 0.3116, 0.7167, 0.7562], ["O", 0.0164, 0.5262, 0.9667], ["O", 0.5404, 0.2632, 0.8805], ["O", 0.48, 0.5012, 0.6307], ["O", 0.5487, 0.8565, 0.6742], ["Zr", 0.8944, 0.6044, 0.7175], ["O", 0.942, 0.3792, 0.9161], ["Si", 0.8186, 0.8351, 0.6426], ["Zr", 0.8129, 0.9085, 0.9308], ["O", 0.9955, 0.0338, 0.7262], ["O", 0.9462, 0.8983, 0.9014], ["O", 0.1293, 0.5364, 0.8051], ["O", 0.9302, 0.1282, 0.9231], ["O", 0.992, 0.7623, 0.8459], ["Si", 0.0986, 0.1761, 0.8264], ["O", 0.692, 0.8302, 0.9666], ["O", 0.7384, 0.5398, 0.8653], ["O", 0.4618, 0.161, 0.6787], ["O", 0.7882, 0.838, 0.6765], ["O", 0.8558, 0.5229, 0.8169], ["Si", 0.1462, 0.8281, 0.6652], ["O", 0.4014, 0.2451, 0.7645], ["O", 0.8738, 0.7533, 0.7368], ["O", 0.4143, 0.6022, 0.8335], ["O", 0.4645, 0.0325, 0.7841], ["Si", 0.9758, 0.913, 0.7504], ["Zr", 0.3146, 0.4532, 0.6579], ["Si", 0.9453, 0.353, 0.6502], ["O", 0.662, 0.3521, 0.6294], ["Si", 0.6536, 0.4942, 0.9512], ["O", 0.8014, 0.641, 0.9633], ["Zr", 0.4303, 0.649, 0.7396], ["Si", 0.4862, 0.3999, 0.7793], ["O", 0.3561, 0.6832, 0.6319], ["Si", 0.0578, 0.5128, 0.8972], ["Si", 0.8539, 0.0633, 0.7869]]}, "structure_after_r2scan": {"lattice_angstrom": [[9.228, 5.328, 0.0], [-9.228, 5.328, 0.0], [0.0, 0.0, 46.082]], "sites_fractional": [["Si", 0.9991, 0.4989, 0.5938], ["Si", 0.1625, 0.8312, 0.5951], ["Si", 0.9971, 0.9979, 0.5946], ["Si", 0.1684, 0.3343, 0.5927], ["Si", 0.3378, 0.6693, 0.595], ["Si", 0.3324, 0.1643, 0.5952], ["Si", 0.4987, 0.5003, 0.5952], ["Si", 0.6683, 0.8343, 0.5924], ["Si", 0.4988, 0.9971, 0.595], ["Si", 0.6655, 0.3362, 0.5949], ["Si", 0.8317, 0.6686, 0.5945], ["Si", 0.8402, 0.1724, 0.5952], ["C", 0.1683, 0.6669, 0.5821], ["C", 0.3324, 0.998, 0.5817], ["C", 0.1657, 0.1643, 0.5815], ["C", 0.3349, 0.5029, 0.5808], ["C", 0.501, 0.8339, 0.5806], ["C", 0.4979, 0.3329, 0.5815], ["C", 0.6648, 0.6649, 0.5803], ["C", 0.8346, 0.0041, 0.5806], ["C", 0.6675, 0.1673, 0.5829], ["C", 0.8334, 0.5022, 0.5814], ["C", 0.9993, 0.8332, 0.5806], ["C", 0.0019, 0.3352, 0.5798], ["Si", 0.1672, 0.6665, 0.5404], ["Si", 0.333, 0.9995, 0.5404], ["Si", 0.1661, 0.1655, 0.5402], ["Si", 0.3339, 0.5012, 0.5399], ["Si", 0.4998, 0.8331, 0.5398], ["Si", 0.4995, 0.3333, 0.5404], ["Si", 0.666, 0.6656, 0.5398], ["Si", 0.8339, 0.0014, 0.5399], ["Si", 0.6668, 0.1665, 0.5407], ["Si", 0.8332, 0.5008, 0.5402], ["Si", 0.9999, 0.8333, 0.54], ["Si", 0.0001, 0.3334, 0.5396], ["C", 0.1667, 0.5, 0.5265], ["C", 0.3333, 0.8333, 0.5265], ["C", 0.1667, 1.0, 0.5265], ["C", 0.3333, 0.3333, 0.5265], ["C", 0.5, 0.6667, 0.5265], ["C", 0.5, 0.1667, 0.5265], ["C", 0.6667, 0.5, 0.5265], ["C", 0.8333, 0.8333, 0.5265], ["C", 0.6667, 1.0, 0.5265], ["C", 0.8333, 0.3333, 0.5265], ["C", 0.0, 0.6667, 0.5265], ["C", 0.0, 0.1667, 0.5265], ["Si", 0.1667, 0.5, 0.4854], ["Si", 0.3333, 0.8333, 0.4854], ["Si", 0.1667, 1.0, 0.4854], ["Si", 0.3333, 0.3333, 0.4854], ["Si", 0.5, 0.6667, 0.4854], ["Si", 0.5, 0.1667, 0.4854], ["Si", 0.6667, 0.5, 0.4854], ["Si", 0.8333, 0.8333, 0.4854], ["Si", 0.6667, 1.0, 0.4854], ["Si", 0.8333, 0.3333, 0.4854], ["Si", 0.0, 0.6667, 0.4854], ["Si", 0.0, 0.1667, 0.4854], ["C", 0.1667, 0.6667, 0.4717], ["C", 0.3333, 0.0, 0.4717], ["C", 0.1667, 0.1667, 0.4717], ["C", 0.3333, 0.5, 0.4717], ["C", 0.5, 0.8333, 0.4717], ["C", 0.5, 0.3333, 0.4717], ["C", 0.6667, 0.6667, 0.4717], ["C", 0.8333, 0.0, 0.4717], ["C", 0.6667, 0.1667, 0.4717], ["C", 0.8333, 0.5, 0.4717], ["C", 0.0, 0.8333, 0.4717], ["C", 0.0, 0.3333, 0.4717], ["Si", 0.1667, 0.6667, 0.4308], ["Si", 0.3333, 0.0, 0.4308], ["Si", 0.1667, 0.1667, 0.4308], ["Si", 0.3333, 0.5, 0.4308], ["Si", 0.5, 0.8333, 0.4308], ["Si", 0.5, 0.3333, 0.4308], ["Si", 0.6667, 0.6667, 0.4308], ["Si", 0.8333, 0.0, 0.4308], ["Si", 0.6667, 0.1667, 0.4308], ["Si", 0.8333, 0.5, 0.4308], ["Si", 0.0, 0.8333, 0.4308], ["Si", 0.0, 0.3333, 0.4308], ["C", 1.0, 0.5, 0.4172], ["C", 0.1667, 0.8333, 0.4172], ["C", 0.0, 0.0, 0.4172], ["C", 0.1667, 0.3333, 0.4172], ["C", 0.3333, 0.6667, 0.4172], ["C", 0.3333, 0.1667, 0.4172], ["C", 0.5, 0.5, 0.4172], ["C", 0.6667, 0.8333, 0.4172], ["C", 0.5, 1.0, 0.4172], ["C", 0.6667, 0.3333, 0.4172], ["C", 0.8333, 0.6667, 0.4172], ["C", 0.8333, 0.1667, 0.4172], ["Si", 1.0, 0.5, 0.3761], ["Si", 0.1667, 0.8333, 0.3761], ["Si", 0.0, 0.0, 0.3761], ["Si", 0.1667, 0.3333, 0.3761], ["Si", 0.3333, 0.6667, 0.3761], ["Si", 0.3333, 0.1667, 0.3761], ["Si", 0.5, 0.5, 0.3761], ["Si", 0.6667, 0.8333, 0.3761], ["Si", 0.5, 1.0, 0.3761], ["Si", 0.6667, 0.3333, 0.3761], ["Si", 0.8333, 0.6667, 0.3761], ["Si", 0.8333, 0.1667, 0.3761], ["C", 0.1667, 0.6667, 0.3624], ["C", 0.3333, 0.0, 0.3624], ["C", 0.1667, 0.1667, 0.3624], ["C", 0.3333, 0.5, 0.3624], ["C", 0.5, 0.8333, 0.3624], ["C", 0.5, 0.3333, 0.3624], ["C", 0.6667, 0.6667, 0.3624], ["C", 0.8333, 0.0, 0.3624], ["C", 0.6667, 0.1667, 0.3624], ["C", 0.8333, 0.5, 0.3624], ["C", 0.0, 0.8333, 0.3624], ["C", 0.0, 0.3333, 0.3624], ["H", 0.1667, 0.6667, 0.3392], ["H", 0.3333, 0.0, 0.3392], ["H", 0.1667, 0.1667, 0.3392], ["H", 0.3333, 0.5, 0.3392], ["H", 0.5, 0.8333, 0.3392], ["H", 0.5, 0.3333, 0.3392], ["H", 0.6667, 0.6667, 0.3392], ["H", 0.8333, 0.0, 0.3392], ["H", 0.6667, 0.1667, 0.3392], ["H", 0.8333, 0.5, 0.3392], ["H", 0.0, 0.8333, 0.3392], ["H", 0.0, 0.3333, 0.3392], ["Si", 0.0009, 0.5024, 0.0018], ["Si", 0.1659, 0.8316, 0.0001], ["Si", 0.9968, 0.9981, 0.0007], ["Si", 0.1659, 0.3343, 0.9999], ["Si", 0.33, 0.6667, 0.9997], ["Si", 0.3315, 0.1656, 0.9997], ["Si", 0.4995, 0.4991, 0.001], ["Si", 0.67, 0.8317, 0.0011], ["Si", 0.5035, 0.9967, 0.9971], ["Si", 0.6644, 0.333, 0.0005], ["Si", 0.828, 0.6621, 0.9997], ["Si", 0.836, 0.173, 0.0008], ["C", 0.1672, 0.6683, 0.0153], ["C", 0.3355, 0.9991, 0.0118], ["C", 0.1646, 0.1655, 0.0137], ["C", 0.3331, 0.501, 0.0128], ["C", 0.5003, 0.8315, 0.0125], ["C", 0.4973, 0.3311, 0.0141], ["C", 0.6658, 0.6643, 0.0148], ["C", 0.8338, 0.0035, 0.0139], ["C", 0.6646, 0.1656, 0.0126], ["C", 0.8319, 0.4988, 0.014], ["C", 0.997, 0.8305, 0.0126], ["C", 0.002, 0.3362, 0.0144], ["Si", 0.167, 0.6671, 0.0552], ["Si", 0.3343, 0.9997, 0.0537], ["Si", 0.1661, 0.1665, 0.0545], ["Si", 0.3333, 0.5003, 0.0543], ["Si", 0.4996, 0.8329, 0.054], ["Si", 0.4992, 0.3325, 0.0547], ["Si", 0.6665, 0.6659, 0.055], ["Si", 0.8337, 0.0011, 0.0547], ["Si", 0.6656, 0.1661, 0.0541], ["Si", 0.8329, 0.4999, 0.0547], ["Si", 0.999, 0.8322, 0.0543], ["Si", 0.0006, 0.3338, 0.0549], ["C", 0.1667, 0.5, 0.0682], ["C", 0.3333, 0.8333, 0.0682], ["C", 0.1667, 1.0, 0.0682], ["C", 0.3333, 0.3333, 0.0682], ["C", 0.5, 0.6667, 0.0682], ["C", 0.5, 0.1667, 0.0682], ["C", 0.6667, 0.5, 0.0682], ["C", 0.8333, 0.8333, 0.0682], ["C", 0.6667, 1.0, 0.0682], ["C", 0.8333, 0.3333, 0.0682], ["C", 0.0, 0.6667, 0.0682], ["C", 0.0, 0.1667, 0.0682], ["Si", 0.1667, 0.5, 0.1093], ["Si", 0.3333, 0.8333, 0.1093], ["Si", 0.1667, 1.0, 0.1093], ["Si", 0.3333, 0.3333, 0.1093], ["Si", 0.5, 0.6667, 0.1093], ["Si", 0.5, 0.1667, 0.1093], ["Si", 0.6667, 0.5, 0.1093], ["Si", 0.8333, 0.8333, 0.1093], ["Si", 0.6667, 1.0, 0.1093], ["Si", 0.8333, 0.3333, 0.1093], ["Si", 0.0, 0.6667, 0.1093], ["Si", 0.0, 0.1667, 0.1093], ["C", 0.1667, 0.6667, 0.123], ["C", 0.3333, 0.0, 0.123], ["C", 0.1667, 0.1667, 0.123], ["C", 0.3333, 0.5, 0.123], ["C", 0.5, 0.8333, 0.123], ["C", 0.5, 0.3333, 0.123], ["C", 0.6667, 0.6667, 0.123], ["C", 0.8333, 0.0, 0.123], ["C", 0.6667, 0.1667, 0.123], ["C", 0.8333, 0.5, 0.123], ["C", 0.0, 0.8333, 0.123], ["C", 0.0, 0.3333, 0.123], ["Si", 0.1667, 0.6667, 0.1639], ["Si", 0.3333, 0.0, 0.1639], ["Si", 0.1667, 0.1667, 0.1639], ["Si", 0.3333, 0.5, 0.1639], ["Si", 0.5, 0.8333, 0.1639], ["Si", 0.5, 0.3333, 0.1639], ["Si", 0.6667, 0.6667, 0.1639], ["Si", 0.8333, 0.0, 0.1639], ["Si", 0.6667, 0.1667, 0.1639], ["Si", 0.8333, 0.5, 0.1639], ["Si", 0.0, 0.8333, 0.1639], ["Si", 0.0, 0.3333, 0.1639], ["C", 1.0, 0.5, 0.1775], ["C", 0.1667, 0.8333, 0.1775], ["C", 0.0, 0.0, 0.1775], ["C", 0.1667, 0.3333, 0.1775], ["C", 0.3333, 0.6667, 0.1775], ["C", 0.3333, 0.1667, 0.1775], ["C", 0.5, 0.5, 0.1775], ["C", 0.6667, 0.8333, 0.1775], ["C", 0.5, 1.0, 0.1775], ["C", 0.6667, 0.3333, 0.1775], ["C", 0.8333, 0.6667, 0.1775], ["C", 0.8333, 0.1667, 0.1775], ["Si", 1.0, 0.5, 0.2186], ["Si", 0.1667, 0.8333, 0.2186], ["Si", 0.0, 0.0, 0.2186], ["Si", 0.1667, 0.3333, 0.2186], ["Si", 0.3333, 0.6667, 0.2186], ["Si", 0.3333, 0.1667, 0.2186], ["Si", 0.5, 0.5, 0.2186], ["Si", 0.6667, 0.8333, 0.2186], ["Si", 0.5, 1.0, 0.2186], ["Si", 0.6667, 0.3333, 0.2186], ["Si", 0.8333, 0.6667, 0.2186], ["Si", 0.8333, 0.1667, 0.2186], ["C", 0.1667, 0.6667, 0.2322], ["C", 0.3333, 0.0, 0.2322], ["C", 0.1667, 0.1667, 0.2322], ["C", 0.3333, 0.5, 0.2322], ["C", 0.5, 0.8333, 0.2322], ["C", 0.5, 0.3333, 0.2322], ["C", 0.6667, 0.6667, 0.2322], ["C", 0.8333, 0.0, 0.2322], ["C", 0.6667, 0.1667, 0.2322], ["C", 0.8333, 0.5, 0.2322], ["C", 0.0, 0.8333, 0.2322], ["C", 0.0, 0.3333, 0.2322], ["H", 0.1667, 0.6667, 0.2555], ["H", 0.3333, 0.0, 0.2555], ["H", 0.1667, 0.1667, 0.2555], ["H", 0.3333, 0.5, 0.2555], ["H", 0.5, 0.8333, 0.2555], ["H", 0.5, 0.3333, 0.2555], ["H", 0.6667, 0.6667, 0.2555], ["H", 0.8333, 0.0, 0.2555], ["H", 0.6667, 0.1667, 0.2555], ["H", 0.8333, 0.5, 0.2555], ["H", 0.0, 0.8333, 0.2555], ["H", 0.0, 0.3333, 0.2555], ["O", 0.8709, 0.1994, 0.6309], ["O", 0.6659, 0.4517, 0.7743], ["O", 0.7297, 0.2511, 0.793], ["O", 0.0594, 0.2891, 0.7182], ["O", 0.2056, 0.1479, 0.9021], ["O", 0.6367, 0.4844, 0.9171], ["Zr", 0.6543, 0.3259, 0.672], ["Si", 0.6023, 0.4222, 0.884], ["O", 0.837, 0.3232, 0.6765], ["Si", 0.4304, 0.8363, 0.6528], ["O", 0.0115, 0.7062, 0.682], ["O", 0.997, 0.9951, 0.9645], ["Si", 0.8585, 0.2164, 0.9313], ["O", 0.8021, 0.0543, 0.7033], ["O", 0.3025, 0.6664, 0.9643], ["O", 0.1637, 0.8018, 0.8043], ["O", 0.698, 0.986, 0.7973], ["Si", 0.5644, 0.9892, 0.9275], ["O", 0.0562, 0.051, 0.8539], ["Zr", 0.1308, 0.6467, 0.7766], ["O", 0.3291, 0.155, 0.6303], ["O", 0.1784, 0.1213, 0.8005], ["O", 0.9649, 0.1553, 0.8134], ["Si", 0.1561, 0.6641, 0.952], ["O", 0.6954, 0.154, 0.9202], ["Si", 0.8975, 0.5755, 0.8496], ["O", 0.1607, 0.8101, 0.9645], ["O", 0.1833, 0.9855, 0.6746], ["O", 0.6839, 0.8354, 0.6276], ["O", 0.2264, 0.3274, 0.8385], ["Si", 0.1273, 0.4493, 0.7056], ["O", 0.1652, 0.3312, 0.9643], ["O", 0.5925, 0.0771, 0.8388], ["O", 0.101, 0.4183, 0.6701], ["O", 0.4722, 0.377, 0.8136], ["O", 0.2777, 0.7721, 0.851], ["O", 0.9148, 0.5064, 0.7628], ["O", 0.3077, 0.5271, 0.7033], ["O", 0.31, 0.2808, 0.6765], ["O", 0.0771, 0.5508, 0.7202], ["Zr", 0.4452, 0.051, 0.868], ["Si", 0.6953, 0.8852, 0.6947], ["O", 0.5162, 0.4961, 0.9654], ["O", 0.662, 0.353, 0.9649], ["O", 0.1347, 0.8991, 0.756], ["Zr", 0.1589, 0.1687, 0.9421], ["O", 0.8246, 0.6897, 0.6301], ["Si", 0.4056, 0.433, 0.8383], ["O", 0.2964, 0.8125, 0.6729], ["O", 0.9011, 0.9219, 0.7788], ["O", 0.4356, 0.9527, 0.9054], ["O", 0.8475, 0.2007, 0.9661], ["O", 0.9887, 0.4838, 0.6292], ["Si", 0.1, 0.0013, 0.8837], ["Si", 0.7876, 0.4205, 0.7876], ["O", 0.1753, 0.3406, 0.6277], ["Zr", 0.2375, 0.5727, 0.8442], ["Si", 0.9371, 0.1264, 0.7266], ["O", 0.8834, 0.141, 0.7582], ["Si", 0.318, 0.14, 0.6655], ["O", 0.4485, 0.4934, 0.7635], ["O", 0.7075, 0.4795, 0.7001], ["O", 0.6248, 0.7857, 0.7229], ["O", 0.9942, 0.517, 0.8668], ["O", 0.3093, 0.0179, 0.8313], ["O", 0.4875, 0.9722, 0.6305], ["Si", 0.1799, 0.8468, 0.841], ["O", 0.3163, 0.165, 0.9644], ["Zr", 0.2945, 0.0338, 0.7855], ["O", 0.132, 0.6481, 0.9176], ["O", 0.4755, 0.443, 0.8697], ["O", 0.1978, 0.4867, 0.8844], ["O", 0.6397, 0.8939, 0.9179], ["O", 0.146, 0.8176, 0.6301], ["O", 0.9694, 0.9736, 0.6301], ["O", 0.5175, 0.9875, 0.9617], ["O", 0.2002, 0.93, 0.8758], ["Si", 0.6202, 0.0822, 0.8041], ["O", 0.3207, 0.7001, 0.7577], ["O", 0.0164, 0.524, 0.9667], ["O", 0.5467, 0.253, 0.8814], ["O", 0.4839, 0.499, 0.6308], ["O", 0.557, 0.8591, 0.6748], ["Zr", 0.901, 0.5935, 0.7175], ["O", 0.9525, 0.3715, 0.9166], ["Si", 0.8219, 0.8324, 0.6425], ["Zr", 0.8159, 0.897, 0.9311], ["O", 0.0092, 0.0248, 0.7277], ["O", 0.9601, 0.8932, 0.9031], ["O", 0.133, 0.5244, 0.806], ["O", 0.9322, 0.118, 0.9231], ["O", 0.0013, 0.7472, 0.8465], ["Si", 0.1094, 0.1623, 0.8268], ["O", 0.6975, 0.8317, 0.9671], ["O", 0.7519, 0.5281, 0.8672], ["O", 0.4654, 0.1539, 0.6785], ["O", 0.7922, 0.8312, 0.6766], ["O", 0.8567, 0.5059, 0.8175], ["Si", 0.1525, 0.8251, 0.6655], ["O", 0.4085, 0.2252, 0.7642], ["O", 0.8776, 0.7403, 0.737], ["O", 0.4221, 0.5896, 0.8322], ["O", 0.4739, 0.0167, 0.7856], ["Si", 0.9837, 0.8984, 0.751], ["Zr", 0.3191, 0.4483, 0.6578], ["Si", 0.9484, 0.3481, 0.6505], ["O", 0.6655, 0.3489, 0.6299], ["Si", 0.6538, 0.4901, 0.9515], ["O", 0.8007, 0.6384, 0.9634], ["Zr", 0.4393, 0.6367, 0.7397], ["Si", 0.4928, 0.382, 0.7782], ["O", 0.3619, 0.6836, 0.6322], ["Si", 0.0684, 0.5039, 0.8975], ["Si", 0.8637, 0.0487, 0.7877]]}, "definitions": "The barrier for holes is the channel's valence edge less the insulator's, and that for electrons is the insulator's conduction edge less the channel's. By our own rule, the glass's valence edge passes over one filled level for every 20 anions, which in oxides usually puts it 0.2 to 0.7 eV under the highest, and with nitrogen can put it further. Its conduction edge passes over up to as many empty levels that are spread over fewer than ten atoms.", "run_times": ["r²SCAN and HSE06 on the channel's crystal (8 atoms): 8 s on 16 vCPUs (Intel Xeon).", "melt, quench and vibrations of the glass with PET-MAD, 6 runs (111 atoms): 1,100 to 2,789 s each on 4 vCPUs (AMD EPYC, Intel Xeon).", "r²SCAN relaxation of the glass in the DFT code, 6 runs (111 atoms): 137 to 367 s each on 16 vCPUs (AMD EPYC, Intel Xeon).", "levels of the glass in the DFT code, once with HSE06 and twice with dielectric-dependent PBE0, 6 runs (111 atoms): 236 to 490 s each on 16 vCPUs (AMD EPYC, Intel Xeon).", "melt and quench of the insulator on the channel with PET-MAD, 10 runs (282 atoms): 1,177 to 1,919 s each on 16 vCPUs (AMD EPYC).", "r²SCAN relaxation of the stack in the DFT code, 10 runs (378 atoms): 155 to 318 s each on 16 vCPUs (AMD EPYC, Intel Xeon)."]}